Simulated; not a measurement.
{"formula": "CuNbO3", "space_group": "C2/m", "property": "point defect", "of": {"defect": "C on O's site", "site": ["O", "4i", 0.1287, 0, 0.4435]}, "method": {"name": "HSE06 supercell at one k-point, with the atoms held where r²SCAN left them after a search in PBEsol, and corrected for its size", "program": "VASP 6.6.1, with our DFT code for the band gap and the permittivities, and pydefect 0.10.1 for the correction", "known_error": "Only two deep acceptors' levels were checked, which were 0.06 and 0.13 eV deeper than measured."}, "notes": ["The remaining notes are on the crystal's structure and ground state.", "r²SCAN binds monovalent Cu in oxides too weakly against divalent Cu and the metal, by about 0.1 eV for each Cu atom in our test against measurement. So it makes Cu₂O unstable against CuO and Cu, though the real one is stable.", "r²SCAN puts Cu's and Ag's filled d levels too high, so such a compound's gap is typically 0.8 to 1.5 eV too narrow, and can close."], "caution": "Some of these results are doubtful; see the notes after them.", "structure": {"cell": {"a": 9.545, "b": 8.549, "c": 6.746, "beta": 90.47}, "sites": [["Cu", "4g", 0, 0.1536, 0], ["Cu", "4i", 0.2184, 0, 0.2057], ["Nb", "4h", 0, 0.2015, 0.5], ["Nb", "4i", 0.2519, 0, 0.7297], ["O", "4i", 0.1287, 0, 0.4435], ["O", "4i", 0.3161, 0, 0.9803], ["O", "8j", 0.0956, 0.1636, 0.761], ["O", "8j", 0.131, 0.3381, 0.3913]], "relaxed_in": "r²SCAN", "starting_structure": "a measured one from the Crystallography Open Database"}, "values": {"host_band_gap_eV": 2.21, "stable_charges": null, "transition_levels": [{"charges": "+4/+3", "above_valence_band_eV": 0.63, "below_conduction_band_eV": 1.58}, {"charges": "+3/+2", "above_valence_band_eV": 0.83, "below_conduction_band_eV": 1.37}, {"charges": "+2/-2", "above_valence_band_eV": null, "below_conduction_band_eV": null}]}, "ground_state": {"method": "r²SCAN", "program": "our DFT code", "energy_above_hull_meV_per_atom": 32, "magnetic_order": "none"}, "notes_on_the_results": {"notes": ["Charges from +4 to −2 were calculated, in a supercell of 80 atoms whose images lie 10.9 Å apart. There, at one mean-value k-point, away from Γ, VASP relaxed 22 defect structures with PBEsol, and then, with r²SCAN, the best at each charge that the defect held. A relaxation stops, often at its first step in the second functional, once it is predicted to gain under 4 meV more in the first or 8 meV in the second, and that gain is counted. One that runs out of steps may have up to 50 meV left. The size correction (after Kumagai and Oba) uses a static permittivity of 10 to 26 by axis. Of three sites it is on the one that is lowest at a charge of −2, by 0.01 and 0.58 eV in PBEsol. Its other charges were started only there, and on another site its levels may differ. Of the four sites that O has, only three were calculated.", "VASP then ran HSE06 on eight of the defect's structures and on the perfect cell, with the atoms held. Those are the states that were stable in r²SCAN or might become so, and the hybrid hasn't tested any other charge. The valence-band top is the perfect cell's highest level, moved by r²SCAN's step from its k-point to the true top, and the gap of 2.2 eV is HSE06's by our DFT code.", "As the Fermi level rises through the gap, the defect's charge seems to go from +4 to +3, then +2, then −2. (+4/+3) lies 0.63 eV above the valence-band top and 1.58 eV below the conduction-band bottom. (+3/+2) lies 0.83 eV above the valence-band top and 1.37 eV below the conduction-band bottom. (+2/−2) isn't settled: at a charge of +1, its electron might trap itself in so polar a crystal, and no distortion that would trap it was calculated. Whatever that state's energy, the charges +2 and 0 cross 1.35 eV above the valence-band top and 0.86 eV below the conduction-band bottom. The charge of −2 may not be stable at all, since the state at a charge of +1 may lie lower.", "Counting from the valence-band top, the study from r²SCAN's energies, in the same gap, has (+4/+3) at 0.74 eV; (+3/+2) at 0.97 eV; (+2/−2) unsettled at 0.99 eV.", "At a charge of −2, it has 1 Cu at 1.82 Å and 3 Nb at 2.03 to 2.26 Å, where O had 1 Cu at 1.82 Å and 3 Nb at 2.15 to 2.25 Å. At a charge of +2, it has 2 O at 1.45 Å, 1 Cu at 1.86 Å and 1 Nb at 2.27 Å, where O had 1 Cu at 1.82 Å and 3 Nb at 2.15 to 2.25 Å (of which 2 Nb are now 2.59 to 4.01 Å away), and lies 1.6 Å off the site. At a charge of +3, with one unpaired electron and 71% of the atoms' spin on one C, one Cu and one Nb, it has 2 O at 1.38 Å and 1 Cu at 1.84 Å, where O had 1 Cu at 1.82 Å and 3 Nb at 2.15 to 2.25 Å (of which 3 Nb are now 2.37 to 4.13 Å away), and lies 1.7 Å off the site. At a charge of +4, it has 2 O at 1.32 Å and 1 Cu at 1.84 Å, where O had 1 Cu at 1.82 Å and 3 Nb at 2.15 to 2.25 Å (of which 3 Nb are now 2.55 to 4.14 Å away), and lies 1.7 Å off the site.", "At a charge of +4, HSE06 leaves a force of 1.0 eV/Å, net of any in the perfect cell, on an atom, so that state might gain up to some tenths of an eV by relaxing.", "These further numbers aren't settled. By HSE06's own states, at +4, +3, +2, +1, 0, −1 and −2, (+2/−2) lies 0.97 eV above the valence-band top, and (+2/+1) lies 0.06 eV inside the conduction band.", "No charge more positive than +4 was calculated, though it may reach one, so a level may be missing. Only the nearest neighbours are listed, so longer bonds may be left out.", "The charge +3 is stable by only 0.10 eV, which is within this method's error, so it may not be stable at all."]}, "run_times": {"this_property": ["Our DFT code, r²SCAN single point (20 atoms, 36 k-points): 9 s on 4 vCPUs (AMD EPYC).", "Our DFT code, HSE06 single point with band energies (20 atoms, 75 k-points, bands at 5 k-points): 4.6 min on 16 vCPUs (AMD EPYC).", "Our DFT code, r²SCAN single point with band energies (20 atoms, 72 k-points, bands at 4 k-points): 12 s on 4 vCPUs (AMD EPYC).", "Our DFT code, r²SCAN DFPT Γ-point phonons, permittivity and Born charges with their ground state (20 atoms, 96 k-points, further k-points of its own for the field's response): 1.8 min on 16 vCPUs (AMD EPYC).", "pydefect, finite-size charge corrections, 35 runs: 2 to 5 s each on 4 vCPUs, summing to 94 s.", "Its runs, timed or not, include those on the perfect crystal, and the semilocal search for the defect's structures."]}}